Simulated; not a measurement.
{"formula": "NaMnInBr4", "space_group": "P2_1/m", "property": "effective masses", "method": {"name": "r²SCAN+U+rVV10 without spin–orbit coupling or phonons, as the bare bands' conductivity masses, averaged over each edge's carriers at 300 K", "program": "The DFT code and BoltzTraP2 26.3.1", "known_error": "We have no test on magnets, whose masses depend strongly on the functional and the U."}, "notes": ["A carrier's mass is the harmonic mean over directions.", "The distance to the next band is the least at one k-point, among the states within 0.1 eV of the edge.", "Spin–orbit coupling on its heavy atoms can change the masses markedly.", "The moments are held in their order, which a real crystal may have lost at 300 K. Another order, even of nearly the same energy, can halve or double a heavy mass.", "These masses can depend strongly on the U, and with the same U two codes differed by a quarter in one of our tests. Real carriers in such a crystal may hop as small polarons, which are left out.", "The remaining notes are on the crystal's structure and ground state.", "In our tests on five chlorides and bromides, the gap in r²SCAN with a U was up to 1.5 eV too narrow.", "r²SCAN+U+rVV10 can choose the wrong magnetic order, or give one to a crystal that really has none."], "structure": {"cell": {"a": 7.051, "b": 7.345, "c": 8.708, "beta": 107.26}, "sites": [["Na", "2e", 0.2243, 0.25, 0.0605], ["Mn", "2e", 0.7666, 0.25, 0.1799], ["In", "2e", 0.229, 0.25, 0.5551], ["Br", "2e", 0.5364, 0.25, 0.9007], ["Br", "2e", 0.5729, 0.25, 0.3769], ["Br", "4f", -0.0117, 0.0076, 0.774]], "relaxed_in": "r²SCAN+U+rVV10 (U = 1.7 eV on Mn)", "starting_structure": "a calculated one from the Alexandria database"}, "values": {"electron_mass_mₑ": 1.1, "electron_masses_by_direction_mₑ": {"at 2° from c": 0.57, "along b": 1.3, "at 2° from the normal to the bc plane": 5.1}, "electron_density_of_states_mass_mₑ": 1.2, "effective_density_of_conduction_states_at_300_K_per_cm3": 3.1e+19, "distance_to_the_next_conduction_band_of_its_spin_eV": 0.02, "hole_mass_mₑ": 1.4, "hole_masses_by_direction_mₑ": {"along c": 0.65, "along b": 2.1, "normal to the bc plane": 9.4}, "hole_density_of_states_mass_mₑ": 2.6, "effective_density_of_valence_states_at_300_K_per_cm3": 1.1e+20, "distance_to_the_next_valence_band_of_its_spin_eV": 0.0}, "ground_state": {"method": "r²SCAN+U+rVV10", "program": "dft", "energy_above_hull_meV_per_atom": 75, "magnetic_order": "antiferromagnetic"}, "notes_on_the_results": {"notes": ["The magnetic cell is twice as large as the crystal's primitive cell. That folds the bands, so the next band can be the same one, brought from another wavevector."]}, "run_times": {"this_property": ["r²SCAN+U+rVV10 single point with band energies, 6 runs (28 atoms, 48 k-points, spin-polarised): from 40 s (bands at 26 k-points) to 6.3 min (bands at 320 k-points) on 16 vCPUs (Intel Xeon), summing to 24 min.", "BoltzTraP2, band interpolation and Boltzmann transport (28 atoms, 16 bands, 522 irreducible k-points): 16 s on 4 vCPUs (AMD EPYC).", "Together these used 6.3 vCPU-hours."]}}